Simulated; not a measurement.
{"formula": "GaSnO(BO3)", "space_group": "Pnma", "property": "spin–orbit splittings at the band edges", "method": {"name": "r²SCAN with spin–orbit coupling", "program": "dft", "known_error": "In our tests on 11 semiconductors with no atom heavier than tellurium, r²SCAN's split-off energies were typically 5% under the measured ones (in Carrier and Wei, arXiv:cond-mat/0403409), while its gaps are usually too narrow, and its spin splittings have had only one test against measurement (Sakano et al., arXiv:1205.3005)."}, "notes": ["The bands, and so the gap, were made self-consistent with spin–orbit coupling, with no atom moved.", "The crystal has an inversion, which with time reversal keeps every level twofold, so no band's spins are split.", "Coordinates of k are in the reciprocal axes of the conventional cell.", "The remaining notes are on the crystal's structure and ground state.", "The gap in r²SCAN is typically 20 to 30% too narrow, by our tests."], "structure": {"cell": {"a": 7.317, "b": 5.842, "c": 7.918}, "sites": [["Ga", "4a", 0, 0, 0], ["Sn", "4c", 0.0953, 0.25, 0.3589], ["B", "4c", 0.278, 0.25, 0.7699], ["O", "4c", 0.1655, 0.25, 0.908], ["O", "4c", 0.4018, 0.25, 0.3738], ["O", "8d", 0.1637, 0.5456, 0.2001]], "relaxed_in": "r²SCAN", "starting_structure": "a guess, made by putting other elements into another crystal's structure, and relaxing or resizing it with learned potentials"}, "values": {"r²SCAN_gap_without_the_coupling_eV": 3.43, "r²SCAN_gap_with_the_coupling_eV": 3.41, "valence_top_at": "Γ", "conduction_bottom_at": "near k = (0, 0.2, 0.25)", "valence_spin_splitting_meV": 0, "valence_spin_splitting_coefficient_α_eV_Å": 0, "conduction_spin_splitting_meV": 0, "conduction_spin_splitting_coefficient_α_eV_Å": 0}, "ground_state": {"method": "r²SCAN", "program": "dft", "energy_above_hull_meV_per_atom": 0, "magnetic_order": "none"}, "notes_on_the_results": {"notes": ["Without the coupling, neither edge is a threefold level that lies clear of the other bands, so no split-off energy is given."]}, "run_times": {"this_property": ["r²SCAN+SOC single point with band energies (28 atoms, 36 k-points, with a search for the band edges over many further k-points): 31 s on 16 vCPUs (AMD EPYC)."]}}